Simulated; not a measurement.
{"formula": "Nb5W", "space_group": "Cmmm", "property": "Bader charges", "method": {"name": "r²SCAN, with Bader's analysis of the density", "program": "our DFT code", "known_error": "In our tests on over 100 crystals, our DFT code's and VASP's mean charges of an element differed by 0.01 e in the median, and by about 0.3 e at most, in perchlorates, where our DFT code's match a calculation with all the electrons."}, "notes": ["Sites are numbered by element in the order of the structure's list, and are given only where an element's atoms differ by 0.05 e or more.", "A Bader charge is not an oxidation state: in a salt it's usually smaller, and in an alloy it also counts how the atoms share the space.", "Our own script averages the atoms' charges, and gives any maximum of the density on a bond between two like atoms of a non-metal or metalloid to those atoms.", "Electrons between the atoms, as in an electride, count as an atom's unless the density has a maximum there.", "The values leave out spin–orbit coupling."], "structure": {"cell": {"a": 4.621, "b": 13.951, "c": 3.269}, "sites": [["Nb", "2a", 0, 0, 0], ["Nb", "4i", 0, 0.3374, 0], ["Nb", "4j", 0, 0.1664, 0.5], ["W", "2c", 0.5, 0, 0.5]], "relaxed_in": "r²SCAN", "starting_structure": "a calculated one from the Alexandria database"}, "values": {"mean_charges_e": {"Nb": 0.18, "W": -0.91}, "charges_of_unlike_sites_e": {"Nb1": 0.38, "Nb2": 0.19, "Nb3": 0.08}, "mean_basin_volumes_Å3": {"Nb": 16.9, "W": 20.7}}, "ground_state": {"method": "r²SCAN", "program": "our DFT code", "energy_above_hull_meV_per_atom": 13, "magnetic_order": "none"}, "run_times": {"this_property": ["Our DFT code, r²SCAN single point with Bader charges (6 atoms, 864 k-points): 28 s on 4 vCPUs (AMD EPYC)."]}}